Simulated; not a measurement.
{"formula": "ScCu2Si2", "space_group": "I4/mmm", "property": "surface energy and work function", "of": {"face": "(1 0 1)", "terminations": ["Sc, with Cu at 0.89 Å beneath it as cut", "Cu, with Si at 0.48 Å beneath it as cut"]}, "method": {"name": "r²SCAN on a slab", "program": "dft", "known_error": "In our r²SCAN tests, work functions were 0.2 eV too low on average and up to 0.7 (37 faces of 16 crystals), and five elements' mean surface energies within 21% of measurement; compounds' are untested."}, "notes": ["The surface stress is rough: in our test on one face of a metal, it went from 0.8 to 1.9 N/m with the mesh and the thickness.", "The cut breaks 19.6 Sc–Cu (3.14 Å), 19.6 Sc–Si (2.92 Å), 9.8 Cu–Cu (2.69 Å) and 9.8 Cu–Si (2.34 Å) bonds per nm², for the two new faces together.", "The slab's two sides differ, so its energy and stress are their means, and any pair of numbers is in the order of the terminations.", "The slab is bare and stoichiometric. A learned potential (PET-OMat) chose its cut and starting positions, from which r²SCAN relaxed it, with its middle held. A reconstruction may have been missed, and no other thickness was tried."], "structure": {"cell": {"a": 3.803, "c": 10.018}, "sites": [["Sc", "2a", 0, 0, 0], ["Cu", "4d", 0, 0.5, 0.25], ["Si", "4e", 0, 0, 0.3864]], "relaxed_in": "r²SCAN", "starting_structure": "a calculated one from the Materials Project", "slab": {"atoms": 20, "thickness_A": 14.2, "surface_cell": {"a": 3.8, "b": 5.69, "gamma": 109.5}}}, "values": {"mean_surface_energy_J_per_m2": 1.76, "work_function_eV": [2.8, 4.84], "mean_tensile_surface_stress_averaged_over_directions_N_per_m": 0.4, "outer_atoms_move_out_from_slab_middle_A": [{"Sc": -0.34}, {"Cu": -0.29}]}, "ground_state": {"method": "r²SCAN", "program": "dft", "energy_above_hull_meV_per_atom": 0, "magnetic_order": "none"}, "notes_on_the_results": {"notes": ["Another cut of this face gives 1.67 J/m²."]}, "run_times": {"this_property": ["The learned potential PET-OMat, first guess at the structure, which DFT may not use (5 atoms): 8 s on 4 vCPUs (AMD EPYC).", "The learned potential PET-OMat, screening and relaxations of candidate slabs, 3 runs (at most 112 atoms): from 29 s (1 face) to 2.9 min (12 faces) on 16 vCPUs, summing to 4.0 min.", "r²SCAN relaxation in a fixed cell, 5 runs (cell with vacuum): from 11 s (15 atoms, 100 k-points, 4 steps) to 65 s (40 atoms, 40 k-points, 5 steps) on 16 vCPUs (AMD EPYC), summing to 3.2 min.", "r²SCAN single point, 6 runs: from 27 s (10 atoms, 1,710 k-points) to 57 s (20 atoms, 225 k-points, cell with vacuum) on 16 vCPUs (AMD EPYC), summing to 4.4 min.", "r²SCAN single point, 4 runs: from 31 s (15 atoms, 225 k-points, cell with vacuum) to 90 s (5 atoms, 2,730 k-points) on 4 vCPUs (AMD EPYC), summing to 4.1 min.", "Together these used 3.4 vCPU-hours.", "These runs were for 5 cuts of its faces together."]}}